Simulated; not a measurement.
{"film": "amorphous In–Ga–Zn oxide (In:Ga:Zn = 2:1:3)", "defect": "one added H", "series": "Added H atoms in amorphous In–Ga–Zn oxide (In:Ga:Zn = 2:1:3), from site to site", "method": "Plane-wave PAW DFT in our DFT code, at the one k-point (¼, ¼, ¼) and at the film's own fixed lattice. r²SCAN found the structures, with the middle of a smooth cutoff at 330 eV in the searches and then at 540 eV. HSE06, DD-PBE0 and HISS are single points at those structures, at 510 eV. DD-PBE0 has 1/ε∞ = 0.26 of exact exchange, by the film's calculated ε∞, and HISS is a double range-separated hybrid. An even number of electrons was relaxed without spin, and then tested for a lower magnetic state in r²SCAN, but in the hybrids only at saddles with a narrow gap. \"HSE06, relaxed\" is no single point, but has each structure converged again in HSE06. At each charge DFT relaxed starting structures about the site, and for a full shell that stayed there a learned potential proposed more. The lowest form at the site was taken, which needn't be the lowest in the cell. Where hops were searched, it then settled, step by step, into any lower minimum that it reaches with its electrons kept, either over less than 0.2 eV or, if that minimum is no hop away, by a way no higher than its lowest hop. Values are for the settled form unless they say otherwise. H was searched throughout one sphere, of radius 3.5 Å about an O, so its forms lie at different places. At +1 it's a hydroxyl. At −1 it was searched as H⁻ on metal, and separately as a hydroxyl beside two electrons that metals trap within 4.2 Å of the H, and a level takes the lower of those in each method unless it says otherwise. That second search mostly began by drawing two metals together as the O between them made way. It had no learned potential, hops or settling, so how fast its form arises is unknown, and charge 0 wasn't started from it. A hop moves an O or H by over 1.5 Å to another site, or changes what an H is bonded to. It keeps any trapped electrons at every minimum and saddle on its way, and in r²SCAN has a barrier back of at least 0.15 eV. Its barrier is r²SCAN's highest saddle over the start, with no zero-point energy or correction for images. Where it has several, those within 0.1 eV of that one were tested too, and some lower ones, as where its prefactor is large. Its rate adds the waiting time over any of them that lengthens the wait by a quarter or more in some method. An untested one may still be the slowest. A rate is along that one way, and counts no time in any minimum but the start. A hop's end may fall further. A single hop may be undone, so these aren't the activation energies of diffusion. Climbing-image nudged elastic bands (NEBs) ran towards the likeliest neighbouring minima. A saddle was sought at each hump, and any that converged was relaxed down both sides, until saddles, or NEBs with no hump, joined the two ends, or a few rounds had run. The lowest hops found are given, with each sort of end in turn. Rates are from harmonic transition-state theory with quantum modes and no thermal expansion, times Skodje and Truhlar's tunnelling factor for a parabolic barrier. A prefactor is one saddle's rate divided by exp(−barrier/kT), so it includes the zero-point energy, which the barrier leaves out. Every method's rate has r²SCAN's prefactor, in which any other mode within 15 cm⁻¹ of zero counts as 15. The modes are the whole cell's, at the lower cutoff. Structures and charges are r²SCAN's. In, Ga and Zn count as bonded to O within 2.65, 2.35 and 2.5 Å, and to H within 2.45, 2.2 and 2.25. A bond to O is broken or made if it passes that by 0.15 Å on both sides. Coordinates are in Å from the O, the vacant site, the H or the middle of two H.", "film's_making": "The film is modelled by 7 cubic, periodic and stoichiometric cells of 162 atoms, with no surface and no hydrogen of their own. A learned potential cooled each from a melt, at 10 K/ps from 1,900 to 700 K, at no pressure. 3 more of this film's cells were dropped for beginning to crystallise. r²SCAN relaxed the cells to zero pressure, though a cube keeps a shear stress of about 1 GPa, and aged them: it put a vacancy (neutral, and +2) or a proton at each O, or a hydride beside each metal atom, relaxed, undid that and relaxed again, and kept any form that was over 0.04 eV lower with no O–O or metal–metal bond. A wider search can still find lower ones. A sputtered or ALD film isn't made so, and its structure may differ.", "known_errors": "At 34 sites r²SCAN's search was repeated with twice the effort and another seed. Of their 50 lowest barriers, 37 stayed within 0.05 eV. The rest moved by a median of 24%, and three several-fold, mostly as the defect began in another form. At the full cutoff and with opposite finite differences, 12 hops' r²SCAN prefactors moved by 0.08 of a decade (root mean square; 20%), but the harmonic approximation itself wasn't tested. Converged again in cells eight times as large, in r²SCAN at the lower cutoff, 61 barriers moved by 0.10 eV (root mean square; 12% of their mean), and most where the defect rearranges the film widely. Nine more had saddles whose filled level lay over r²SCAN's conduction edge or within 0.3 eV of it, and at least four of those ionised. Even with their electrons kept at the defect, the nine fell by 25% on average (17% in HSE06 at those structures), and two by over 75%. At the same structures, 31 r²SCAN barriers differed in VASP by 0.05 eV (root mean square; 6%). Against the RPA at the same structures, 36 barriers of defects with H were on average 12% lower in r²SCAN, and 7 to 8% in HSE06 and DD-PBE0, while HISS's scattered by 12%. For 24 of bare vacancies, the root mean square difference was 5% in HSE06 and DD-PBE0, 10% in r²SCAN and 14% in HISS. ", "lab_check": "We found no measurement of single hops in a film, or of H⁻'s, so only H⁺'s long-range diffusion was tested. For H⁺ in crystalline In₂O₃, HSE06's diffusivity at 450 °C was 6 times the measured one, within our bar of 30 times, but its activation energy was 44% (0.21 eV) too high, which misses our bar of 25%. In amorphous InGaZnO₄, HSE06's diffusivity (a geometric mean of eight cells) was off from four measured ones by a factor of 12 (from the logarithms' root mean square), within the bar of 30, being about 12 times too low at 100 °C and 19 times too high at 400. Its activation energy was 54% (0.44 eV) over the slope through those four, which misses the bar of 25%, and the other methods' were 46 to 68% over. The search was widened after the first comparison, in which HSE06 had a factor of 14 and 61%. The four are from one study, by way of a later paper's figure, of films rich in H whose ratio we took to be 1:1:1, and don't lie on one line: deuterium's slope up to 200 °C is 0.89 eV, and H's from 300 °C is 1.29. In crystalline ZnO, where we set no bar as measured slopes disagree, HSE06's diffusivity at 300 °C was about 85 times two measured ones, which traps may lower. Models of films' anneals and transistors' drift that were built on like calculations have missed their tests against measurements.", "cell": {"atoms": "In24 Ga12 Zn36 O90", "side_Å": 12.56, "film's_density_g/cm³": 6.06}, "site": "cell 1, site 152, an O that was chosen at random, apart from its cell's others", "charges": [{"charge": "+1", "start": {"hydrogen_is": "a hydroxyl", "hydrogen": [{"nearest_O_Å": 1.026, "next_O_Å": 1.5, "between_those_O_Å": 2.48, "nearest_O's_metals": "Ga at 1.87 Å (4 O), Zn at 2.05 Å (4 O), Zn at 2.08 Å (4 O)", "Bader_charge_e": 0.64}]}, "search": "55 relaxations at neighbouring places, 90 NEBs and 105 saddles", "hops": [{"hop": "the proton moves to another O", "saddles_on_the_way": 4, "at_the_highest": "H turns on its O", "H_moves_Å": [3.39], "film's_change": {"furthest_move": "Zn by 1.56 Å", "move_over_0.5_Å": "2 Zn and 2 O", "bonds_broken": "1 In–O and 2 Zn–O", "bonds_made": "2 In–O and 2 Zn–O"}, "saddle": {"its_unstable_mode_moves_most": "H", "hydrogen": [{"nearest_O_Å": 0.967, "next_O_Å": 2.35, "between_those_O_Å": 3.29, "nearest_O's_metals": "Ga at 1.88 Å (4 O), In at 2.17 Å (6 O)", "Bader_charge_e": 0.57}], "atoms_within_3.5_Å_of_the_moving_H_xyz": "H 0.00 0.00 0.00; O 0.82 0.02 -0.51; Zn -1.91 -0.70 -1.01; O -2.23 0.24 0.68; Ga 2.25 0.08 0.71; O -1.51 1.04 -1.75; Zn 0.17 1.51 2.07; In 0.54 0.87 -2.49; O 0.36 -2.67 0.32; O -0.53 2.66 0.50; O 0.07 -0.33 2.80; Ga -2.20 1.99 0.02; O 2.02 1.59 1.72; O 2.53 -1.54 1.49; In -0.04 -2.45 2.33", "imaginary_wavenumber_cm⁻¹": 150}, "end": {"hydrogen_is": "a hydroxyl", "hydrogen": [{"nearest_O_Å": 1.017, "next_O_Å": 1.56, "between_those_O_Å": 2.55, "nearest_O's_metals": "Ga at 1.91 Å (4 O), In at 2.22 Å (6 O), Zn at 2.47 Å (4 O)", "Bader_charge_e": 0.63}]}, "end_over_the_start_eV": {"r²SCAN": 0.25, "HSE06": 0.28, "DD-PBE0": 0.29, "HISS": 0.33, "HSE06, relaxed": 0.28}, "barrier_eV": {"r²SCAN": 0.81, "HSE06": 0.87, "DD-PBE0": 0.88, "HISS": 0.93, "HSE06, relaxed": 0.88}, "barrier's_range_across_methods": {"eV": 0.12, "percent_of_their_mean": 14}, "zero-point_change_eV": -0.02, "other_saddles_that_slow_it": [{"over_r²SCAN's_highest_eV": {"r²SCAN": -0.19, "HSE06": -0.22, "DD-PBE0": -0.22, "HISS": -0.28}, "imaginary_wavenumber_cm⁻¹": 115, "zero-point_change_eV": 0.0, "prefactor_THz": {"100 °C": 7.1, "250 °C": 9.0, "400 °C": 11.0}}], "rates": {"100 °C": {"prefactor_THz": 120.0, "log10_of_the_rate_per_second": {"r²SCAN": 3.2, "HSE06": 2.3, "DD-PBE0": 2.2, "HISS": 1.5, "HSE06, relaxed": 2.2}, "range_in_decades": 1.6, "H's_rate_over_D's": 1.0}, "250 °C": {"prefactor_THz": 150.0, "log10_of_the_rate_per_second": {"r²SCAN": 6.3, "HSE06": 5.7, "DD-PBE0": 5.7, "HISS": 5.2, "HSE06, relaxed": 5.7}, "range_in_decades": 1.1, "H's_rate_over_D's": 1.0}, "400 °C": {"prefactor_THz": 180.0, "log10_of_the_rate_per_second": {"r²SCAN": 8.0, "HSE06": 7.6, "DD-PBE0": 7.5, "HISS": 7.2, "HSE06, relaxed": 7.5}, "range_in_decades": 0.7, "H's_rate_over_D's": 1.0}}, "notes": ["Its rates, and H's over D's (in r²SCAN), count the other saddle given too, while the barrier and the prefactor beside them are those of r²SCAN's highest alone. A height over it is from single points at both saddles, as the search left them, with spin tested only at a narrow gap. Relaxed HSE06 takes HSE06's."]}, {"hop": "the proton moves to another O", "saddles_on_the_way": 3, "H_moves_Å": [2.63], "film's_change": {"furthest_move": "Zn by 1.79 Å", "move_over_0.5_Å": "3 Zn and 2 O", "bonds_broken": "1 In–O, 1 Ga–O and 3 Zn–O", "bonds_made": "2 In–O and 3 Zn–O"}, "saddle": {"its_unstable_mode_moves_most": "H", "hydrogen": [{"nearest_O_Å": 1.009, "next_O_Å": 1.61, "between_those_O_Å": 2.54, "nearest_O's_metals": "Ga at 1.97 Å (4 O), Ga at 2.07 Å (5 O), Zn at 2.10 Å (4 O)", "Bader_charge_e": 0.61}], "atoms_within_3.5_Å_of_the_moving_H_xyz": "H 0.00 0.00 0.00; O 0.03 0.63 0.78; O -0.80 -0.79 -1.15; Ga -1.90 0.23 0.84; O 1.30 -1.92 0.03; Ga 1.14 2.15 -0.08; In 1.24 -1.05 -1.89; Zn -0.64 -2.46 -0.05; Zn 0.62 -0.49 2.46; O -1.61 -1.48 1.48; O 2.22 0.98 -1.19; O -0.26 2.65 -1.14; O -2.84 1.20 -0.42; Zn -2.23 -0.53 -2.38; O 2.51 -0.27 2.24; Ga 2.71 -1.80 1.18; Ga -1.99 2.38 -1.53", "imaginary_wavenumber_cm⁻¹": 76}, "end": {"hydrogen_is": "a hydroxyl", "hydrogen": [{"nearest_O_Å": 0.979, "next_O_Å": 1.86, "between_those_O_Å": 2.81, "nearest_O's_metals": "Zn at 1.97 Å (4 O), Zn at 2.15 Å (4 O), In at 2.20 Å (6 O)", "Bader_charge_e": 0.58}]}, "end_over_the_start_eV": {"r²SCAN": 0.69, "HSE06": 0.64, "DD-PBE0": 0.64, "HISS": 0.61, "HSE06, relaxed": 0.64}, "barrier_eV": {"r²SCAN": 1.03, "HSE06": 1.0, "DD-PBE0": 1.01, "HISS": 1.06, "HSE06, relaxed": 0.99}, "barrier's_range_across_methods": {"eV": 0.07, "percent_of_their_mean": 7}, "zero-point_change_eV": -0.03, "rates": {"100 °C": {"prefactor_THz": 110.0, "log10_of_the_rate_per_second": {"r²SCAN": 0.2, "HSE06": 0.5, "DD-PBE0": 0.4, "HISS": -0.3, "HSE06, relaxed": 0.7}, "range_in_decades": 1.0, "H's_rate_over_D's": 1.0}, "250 °C": {"prefactor_THz": 120.0, "log10_of_the_rate_per_second": {"r²SCAN": 4.2, "HSE06": 4.4, "DD-PBE0": 4.3, "HISS": 3.8, "HSE06, relaxed": 4.6}, "range_in_decades": 0.7, "H's_rate_over_D's": 1.0}, "400 °C": {"prefactor_THz": 120.0, "log10_of_the_rate_per_second": {"r²SCAN": 6.4, "HSE06": 6.6, "DD-PBE0": 6.5, "HISS": 6.1, "HSE06, relaxed": 6.7}, "range_in_decades": 0.6, "H's_rate_over_D's": 1.0}}}, {"hop": "the proton moves to another O", "saddles_on_the_way": 2, "H_moves_Å": [3.38], "film's_change": {"furthest_move": "Zn by 1.51 Å", "move_over_0.5_Å": "1 Zn and 3 O", "bonds_broken": "2 In–O and 1 Zn–O", "bonds_made": "2 In–O, 1 Ga–O and 1 Zn–O"}, "saddle": {"its_unstable_mode_moves_most": "Zn", "hydrogen": [{"nearest_O_Å": 0.988, "next_O_Å": 1.82, "between_those_O_Å": 2.6, "nearest_O's_metals": "Zn at 1.90 Å (4 O), Ga at 1.96 Å (4 O), Zn at 2.15 Å (4 O)", "Bader_charge_e": 0.61}], "atoms_within_3.5_Å_of_the_moving_H_xyz": "H 0.00 0.00 0.00; O 0.67 -0.23 0.68; O -1.58 0.90 0.06; Zn -0.77 -0.41 1.91; Ga 1.02 -2.04 0.01; O -0.39 -2.06 -1.11; O 0.57 0.93 -2.17; Ga -0.53 2.14 -1.06; Zn 1.26 1.79 1.10; Zn 2.48 0.44 -1.46; O -0.19 2.94 0.61; O 2.55 -1.47 -0.87; In -0.51 -0.99 -2.89; Ga -3.20 0.09 -0.40; O 2.60 1.97 -0.29; O -2.58 -0.80 -2.09; O -0.90 -2.22 2.47", "imaginary_wavenumber_cm⁻¹": 71}, "end": {"hydrogen_is": "a hydroxyl", "hydrogen": [{"nearest_O_Å": 0.983, "next_O_Å": 1.78, "between_those_O_Å": 2.73, "nearest_O's_metals": "Zn at 2.11 Å (4 O), In at 2.17 Å (5 O), In at 2.21 Å (6 O)", "Bader_charge_e": 0.6}]}, "end_over_the_start_eV": {"r²SCAN": -0.07, "HSE06": -0.07, "DD-PBE0": -0.07, "HISS": -0.05, "HSE06, relaxed": -0.07}, "barrier_eV": {"r²SCAN": 1.03, "HSE06": 1.02, "DD-PBE0": 1.02, "HISS": 1.03, "HSE06, relaxed": 1.03}, "barrier's_range_across_methods": {"eV": 0.01, "percent_of_their_mean": 1}, "zero-point_change_eV": 0.02, "other_saddles_that_slow_it": [{"over_r²SCAN's_highest_eV": {"r²SCAN": -0.03, "HSE06": 0.03, "DD-PBE0": 0.04, "HISS": 0.13}, "imaginary_wavenumber_cm⁻¹": 179, "zero-point_change_eV": -0.02, "prefactor_THz": {"100 °C": 27.0, "250 °C": 32.0, "400 °C": 37.0}}], "rates": {"100 °C": {"prefactor_THz": 4.3, "log10_of_the_rate_per_second": {"r²SCAN": -1.3, "HSE06": -1.3, "DD-PBE0": -1.4, "HISS": -2.3, "HSE06, relaxed": -1.4}, "range_in_decades": 1.0, "H's_rate_over_D's": 0.8}, "250 °C": {"prefactor_THz": 5.7, "log10_of_the_rate_per_second": {"r²SCAN": 2.8, "HSE06": 2.8, "DD-PBE0": 2.7, "HISS": 2.2, "HSE06, relaxed": 2.7}, "range_in_decades": 0.6, "H's_rate_over_D's": 0.8}, "400 °C": {"prefactor_THz": 6.7, "log10_of_the_rate_per_second": {"r²SCAN": 5.1, "HSE06": 5.0, "DD-PBE0": 5.0, "HISS": 4.7, "HSE06, relaxed": 5.0}, "range_in_decades": 0.4, "H's_rate_over_D's": 0.9}}, "notes": ["Its rates, and H's over D's (in r²SCAN), count the other saddle given too, while the barrier and the prefactor beside them are those of r²SCAN's highest alone. A height over it is from single points at both saddles, as the search left them, with spin tested only at a narrow gap. Relaxed HSE06 takes HSE06's."]}], "notes": ["It also shifts to and from a neighbouring place, over less than 0.2 eV and with too low a barrier back to count as a hop.", "The search ended while the defect was still finding lower forms, so few of this one's hops were tried."]}, {"charge": "−1", "start": {"hydrogen_is": "H on metal", "hydrogen": [{"nearest_O_Å": 2.441, "its_metals": "In at 1.75 Å (4 O)", "Bader_charge_e": -0.38}]}, "search": "22 relaxations at neighbouring places, 16 NEBs and 15 saddles", "ionising": "It can give electrons to the conduction band, as it becomes a hydroxyl. In r²SCAN the lowest such way found has its top 0.52 eV over the start. That is only an upper bound, and has no rate, since the band lies well over its true edge at this k-point.", "hops": [{"hop": "H moves among the metals", "saddles_on_the_way": 1, "H_moves_Å": [2.16], "film's_change": {"furthest_move": "O by 1.14 Å", "move_over_0.5_Å": "3 O", "bonds_broken": "1 In–O and 1 Ga–O", "bonds_made": "3 In–O and 1 Zn–O"}, "saddle": {"its_unstable_mode_moves_most": "H", "hydrogen": [{"nearest_O_Å": 2.43, "its_metals": "In at 2.08 Å (5 O)", "Bader_charge_e": -0.46}], "atoms_within_3.5_Å_of_the_moving_H_xyz": "H 0.00 0.00 0.00; In 1.25 1.21 -1.16; Zn -0.35 0.05 2.34; O -1.48 1.37 1.36; Zn -1.01 -2.18 0.40; O 1.57 -1.00 -1.64; O 1.55 -0.69 1.88; In -2.26 0.96 -0.62; O -1.98 -1.25 -1.15; O -0.70 1.94 -1.80; O 1.89 2.13 0.66; Zn 0.09 2.64 1.27; O 0.56 -3.06 -0.23; In -0.08 -1.98 -2.41; In 2.39 -1.99 0.42; Ga 2.37 1.09 2.23; O 0.72 1.64 2.95", "imaginary_wavenumber_cm⁻¹": 305}, "end": {"hydrogen_is": "H on metal", "hydrogen": [{"nearest_O_Å": 2.345, "its_metals": "Zn at 1.60 Å (3 O), Zn at 1.65 Å (4 O)", "Bader_charge_e": -0.41}]}, "end_over_the_start_eV": {"r²SCAN": -0.79, "HSE06": -0.84, "DD-PBE0": -0.85, "HISS": -1.05, "HSE06, relaxed": -0.85}, "barrier_eV": {"r²SCAN": 0.38, "HSE06": 0.41, "DD-PBE0": 0.42, "HISS": 0.51, "HSE06, relaxed": 0.41}, "barrier's_range_across_methods": {"eV": 0.12, "percent_of_their_mean": 29}, "zero-point_change_eV": -0.06, "rates": {"100 °C": {"prefactor_THz": 82.0, "log10_of_the_rate_per_second": {"r²SCAN": 8.7, "HSE06": 8.3, "DD-PBE0": 8.3, "HISS": 7.1, "HSE06, relaxed": 8.4}, "range_in_decades": 1.7, "H's_rate_over_D's": 1.6}, "250 °C": {"prefactor_THz": 56.0, "log10_of_the_rate_per_second": {"r²SCAN": 10.0, "HSE06": 9.8, "DD-PBE0": 9.7, "HISS": 8.9, "HSE06, relaxed": 9.8}, "range_in_decades": 1.2, "H's_rate_over_D's": 1.4}, "400 °C": {"prefactor_THz": 46.0, "log10_of_the_rate_per_second": {"r²SCAN": 10.8, "HSE06": 10.6, "DD-PBE0": 10.5, "HISS": 9.9, "HSE06, relaxed": 10.6}, "range_in_decades": 0.9, "H's_rate_over_D's": 1.3}}}, {"hop": "from H on metal to a hydroxyl", "saddles_on_the_way": 1, "H_moves_Å": [2.28], "film's_change": {"furthest_move": "O by 0.88 Å", "move_over_0.5_Å": "4 O", "bonds_broken": "1 In–O, 1 Ga–O and 1 Zn–O", "bonds_made": "3 In–O and 1 Zn–O"}, "saddle": {"its_unstable_mode_moves_most": "H", "hydrogen": [{"nearest_O_Å": 1.584, "its_metals": "In at 1.74 Å (4 O), In at 2.43 Å (6 O)", "Bader_charge_e": -0.13}], "atoms_within_3.5_Å_of_the_moving_H_xyz": "H 0.00 0.00 0.00; O -1.23 0.76 -0.65; In 1.72 -0.15 0.25; Zn -0.63 -0.11 -2.32; In -2.25 -0.53 0.73; Zn -0.72 2.68 -0.48; O -1.21 -0.29 2.64; Zn 0.29 1.08 2.70; O 1.26 0.18 -2.78; O 2.43 1.95 -0.27; O 2.16 0.71 2.17; O 1.78 -2.59 -0.04; O -0.86 -2.11 -2.30; O -1.71 -2.77 0.36", "imaginary_wavenumber_cm⁻¹": 549}, "end": {"hydrogen_is": "a hydroxyl", "hydrogen": [{"nearest_O_Å": 0.993, "next_O_Å": 3.02, "between_those_O_Å": 3.3, "nearest_O's_metals": "Zn at 2.12 Å (4 O), Zn at 2.13 Å (4 O), In at 2.29 Å (6 O)", "Bader_charge_e": 0.44}], "trapped_electrons": {"of_the_highest_filled_level": "In with 4 O has 21% (and gains 0.80 e)"}}, "end_over_the_start_eV": {"r²SCAN": -0.09, "HSE06": -0.13, "DD-PBE0": -0.1, "HISS": 0.0, "HSE06, relaxed": -0.15}, "barrier_eV": {"r²SCAN": 0.62, "HSE06": 0.61, "DD-PBE0": 0.62, "HISS": 0.63, "HSE06, relaxed": 0.61}, "barrier's_range_across_methods": {"eV": 0.02, "percent_of_their_mean": 3}, "zero-point_change_eV": -0.01, "rates": {"100 °C": {"prefactor_THz": 7.4, "log10_of_the_rate_per_second": {"HSE06": 4.7, "DD-PBE0": 4.5, "HISS": 4.4, "HSE06, relaxed": 4.6}, "range_in_decades": 0.3, "H's_rate_over_D's": 1.7}, "250 °C": {"prefactor_THz": 6.5, "log10_of_the_rate_per_second": {"HSE06": 7.0, "DD-PBE0": 6.9, "HISS": 6.8, "HSE06, relaxed": 6.9}, "range_in_decades": 0.2, "H's_rate_over_D's": 1.5}, "400 °C": {"prefactor_THz": 6.1, "log10_of_the_rate_per_second": {"HSE06": 8.2, "DD-PBE0": 8.2, "HISS": 8.1, "HSE06, relaxed": 8.2}, "range_in_decades": 0.2, "H's_rate_over_D's": 1.4}}, "notes": ["At the saddle, in r²SCAN, the highest filled level lies over the conduction edge or within 0.3 eV of it, so in a larger cell the band may take its electrons.", "At the end, in r²SCAN, HSE06 and relaxed HSE06, the highest filled level lies over the conduction edge or within 0.3 eV of it, so in a larger cell the band may take its electrons."]}]}], "note_on_the_runs": "A run of rough relaxations has up to four, with the time of all and the steps of the longest.", "run_times": ["rough r²SCAN relaxations of a search, in our DFT code, 11 runs (163 atoms): 123 to 434 s each on 8 vCPUs (AMD EPYC).", "rough r²SCAN bands, with their saddles and descents, in our DFT code, 106 runs (163 atoms): 64 to 1,594 s each on 8 vCPUs (AMD EPYC, Intel Xeon).", "rough r²SCAN relaxations of a search, in our DFT code, 11 runs (163 atoms): 156 to 693 s each on 4 vCPUs (AMD EPYC, AMD EPYC 9755, Intel Xeon).", "r²SCAN saddle search and single point, in our DFT code, 6 runs (163 atoms): 179 to 280 s each on 8 vCPUs (AMD EPYC, Intel Xeon).", "single points in HSE06, DD-PBE0, HISS, with the search for lower states, in our DFT code, 10 runs (163 atoms): 40 to 101 s each on one H100.", "HSE06 saddle search and single point, in our DFT code, 5 runs (163 atoms): 28 to 46 s each on one H100.", "r²SCAN relaxation and single point, in our DFT code, 5 runs (163 atoms): 123 to 486 s each on 8 vCPUs (AMD EPYC, Intel Xeon).", "HSE06 relaxation and single point, in our DFT code, 5 runs (163 atoms): 23 to 40 s each on one H100.", "the whole cell's rough r²SCAN force constants, by finite differences, in our DFT code, 10 runs (163 atoms): 165 to 212 s each on one H100.", "single points in r²SCAN, HSE06, DD-PBE0, HISS, with the search for lower states, in our DFT code, 5 runs (163 atoms): 43 to 75 s each on one H100."]}